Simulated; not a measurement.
{"formula": "Y2Fe2RhIr2B4", "space_group": "Fmmm", "property": "electric field gradients and quadrupole couplings", "method": {"name": "r²SCAN", "program": "dft", "known_error": "These runs use the DFT code's usual PAW data, as the ground state did."}, "notes": ["The gradients are for atoms at rest. Vzz is the tensor's principal value of largest size. A coupling is the size of eQVzz/h, for the isotope's tabulated quadrupole moment Q (Stone, IAEA, INDC(NDS)-0833, 2021).", "Spin–orbit coupling is left out, which can move the gradients at and beside Ir. In our tests it moved some heavy elements' by next to nothing, and Bi's in Bi₂Se₃ by over half.", "The gradients are those of the magnetic state, whose order, uneven filling of the orbitals or slight distortion can give a site a gradient or an asymmetry that the structure's symmetry forbids. Where it makes a site's atoms differ, the largest is given. An NQR line leaves out the hyperfine field of that order, which would split it.", "The remaining notes are on the crystal's structure and ground state.", "r²SCAN puts the magnetic metals Cr, Fe and Co too low in energy beside many of their compounds, so one that has been made can seem unstable, most of all where that element is among its competing phases.", "r²SCAN can give a metal moments that are too large, or that the real one lacks, and can choose the wrong order."], "caution": "Some of these results are doubtful; see the notes after them.", "values": {"sites": {"Y": {"Vzz_1e21_V_per_m2": 7.64, "asymmetry": 0.89}, "Fe": {"Vzz_1e21_V_per_m2": -7.95, "asymmetry": 0.39}, "Rh": {"Vzz_1e21_V_per_m2": 5.89, "asymmetry": 0.55}, "Ir": {"Vzz_1e21_V_per_m2": 24.0, "asymmetry": 0.88, "Vzz_axis": "along b", "isotope": "191Ir", "quadrupole_coupling_size_MHz": 474, "highest_NQR_line_MHz": 266}, "B": {"Vzz_1e21_V_per_m2": 0.95, "asymmetry": 0.56, "isotope": "11B", "quadrupole_coupling_size_MHz": 0.935, "highest_NQR_line_MHz": 0.491}}}, "structure": {"cell": {"a": 5.334, "b": 9.79, "c": 11.299}, "sites": [["Y", "8i", 0, 0, 0.3566], ["Fe", "8e", 0.25, 0.25, 0], ["Rh", "4a", 0, 0, 0], ["Ir", "8f", 0.25, 0.25, 0.25], ["B", "16m", 0, 0.1617, 0.1273]], "relaxed_in": "r²SCAN", "starting_structure": "a calculated one from the Open Quantum Materials Database"}, "ground_state": {"method": "r²SCAN", "program": "dft", "energy_above_hull_meV_per_atom": 65, "magnetic_order": "antiferromagnetic", "kind_of_order_is_decided_in_this_method": false}, "notes_on_the_results": {"notes": ["By Löwdin's projections in the DFT code, Ir's d orbitals hold 7.85 electrons, and dxy + dx²−y² − (dxz + dyz)/2 − dz² is −0.26, with z along the axis of Vzz. These counts move charge from anions to cations, so they compare only between sites with like neighbours, and to about 0.03 electron. A positive imbalance makes Vzz more positive, but uneven p orbitals, which aren't counted, often outweigh it.", "The gradient at Ir is less sure than the known error says.", "At Y, Fe, Rh and B, a coarser mesh of k-points may change the gradient by up to a quarter, or by 0.04 × 10²¹ V/m² where it is small.", "Where the asymmetry is near 1, Vzz's sign and axis say little.", "The remaining notes are on the crystal's structure and ground state.", "The magnetic order is undecided, since the lowest states are too close to rank with confidence."]}, "run_times": {"this_property": ["r²SCAN single point with electric field gradients (22 atoms, 800 k-points, spin-polarised): 2.5 min on 16 vCPUs (Intel Xeon).", "r²SCAN single point with electric field gradients on a coarser k-mesh as a check (22 atoms, 375 k-points, spin-polarised): 2.2 min on 16 vCPUs (Intel Xeon).", "r²SCAN single point (22 atoms, 384 k-points, spin-polarised): 76 s on 16 vCPUs (Intel Xeon).", "Together these used 95 vCPU-minutes."]}}